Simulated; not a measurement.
{"formula": "Ba3TeSe2", "space_group": "P-3m1", "property": "band gap", "method": {"name": "HSE06, without phonons or spin–orbit coupling, but for the values that name the coupling", "program": "dft", "known_error": "In our tests on 150 semiconductors to which it gave 1 to 4 eV, HSE06 missed the measured gap by 0.3 eV on average, and was up to about 1 eV too narrow in ionic ones."}, "notes": ["The change that spin–orbit coupling makes to the gap is from HSE06 made self-consistent with it.", "In our tests on 16 gaps under 4 eV, HSE06 with the coupling was 0.2 eV narrower than measured on average, and it can be 1 eV narrower in an ionic crystal."], "structure": {"cell": {"a": 4.763, "c": 11.7}, "sites": [["Ba", "1a", 0, 0, 0], ["Ba", "2d", "1/3", "2/3", 0.3199], ["Te", "1b", 0, 0, 0.5], ["Se", "2d", "1/3", "2/3", 0.8399]], "relaxed_in": "r²SCAN+rVV10", "starting_structure": "a calculated one from the Open Quantum Materials Database"}, "values": {"band_gap_eV": 2.41, "gap_type": "indirect", "valence_top_at": "Γ", "conduction_bottom_at": "M", "least_direct_gap_eV": 2.74, "least_direct_gap_at": "M", "band_gap_with_spin_orbit_eV": 2.16, "least_direct_gap_with_spin_orbit_eV": 2.57}, "ground_state": {"method": "r²SCAN+rVV10", "program": "dft", "energy_above_hull_meV_per_atom": 11, "band_gap_eV": 1.97, "band_gap_with_spin_orbit_eV": 1.75, "magnetic_order": "none"}, "run_times": {"this_property": ["HSE06 single point with band energies (6 atoms, 50 k-points, bands at 2 k-points): 15 s on 16 vCPUs (AMD EPYC).", "HSE06 single point (6 atoms, 36 k-points): 11 s on 16 vCPUs (AMD EPYC).", "HSE06+SOC single point (6 atoms, 36 k-points): 41 s on 16 vCPUs (AMD EPYC).", "Together these used 18 vCPU-minutes."]}}